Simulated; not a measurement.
{"formula": "BaCrN3", "space_group": "P2_1/m", "property": "surface energy and work function", "of": {"face": "(1 0 -1)", "termination": "N, with Ba at 0.83 Å beneath it as cut"}, "method": {"name": "r²SCAN on a slab", "program": "dft", "known_error": "In our r²SCAN tests on four faces of Fe and Ni, work functions were 0.25 to 1.0 eV too low, and Fe's mean surface energy matched measurement; other magnets' are untested."}, "notes": ["The slab was started in the crystal's magnetic order, and no other was tried at the face.", "The surface stress is rough: in our test on one face of a metal, it went from 0.8 to 1.9 N/m with the mesh and the thickness.", "The moments are sizes, for each element's outermost atoms, however deep those lie. Each is within a sphere whose radius is about 0.4 of its atom's shortest bond, so a change in that bond at the face changes the value by that alone.", "The cut isn't flat, but goes round some atoms.", "The cut breaks 25.5 Ba–N (3.01 to 3.22 Å) and 5.1 N–N (1.29 Å) bonds per nm², for the two new faces together.", "The slab is bare and stoichiometric. A learned potential (PET-OMat) chose its cut and starting positions, from which r²SCAN relaxed it. A reconstruction may have been missed, and no other thickness was tried.", "The remaining notes are on the crystal's structure and ground state.", "r²SCAN can give a metal moments that are too large, or that the real one lacks, and can choose the wrong order."], "caution": "The crystal's structure or ground state is in some doubt; see the notes after the results.", "structure": {"cell": {"a": 4.163, "b": 5.745, "c": 6.444, "beta": 103.3}, "sites": [["Ba", "2e", 0.3882, 0.25, 0.7278], ["Cr", "2e", 0.0819, 0.25, 0.1687], ["N", "2a", 0, 0, 0], ["N", "2e", 0.4941, 0.25, 0.3164], ["N", "2e", 0.8114, 0.25, 0.3687]], "relaxed_in": "r²SCAN", "starting_structure": "a calculated one from the Alexandria database", "slab": {"atoms": 30, "thickness_A": 11.5, "surface_cell": {"a": 5.75, "b": 6.82, "gamma": 90.0}}}, "values": {"surface_energy_J_per_m2": 0.59, "work_function_eV": 3.41, "tensile_surface_stress_averaged_over_directions_N_per_m": 0.7, "outer_atoms_move_out_from_slab_middle_A": {"N": -0.49}, "moment_within_spheres_of_topmost_atoms_μB": {"Cr": 0.28}, "their_moment_within_spheres_in_the_crystal_μB": {"Cr": 1.13}}, "ground_state": {"method": "r²SCAN", "program": "dft", "energy_above_hull_meV_per_atom": 50, "magnetic_order": "ferromagnetic"}, "notes_on_the_results": {"notes": ["The remaining notes are on the crystal's structure and ground state.", "The ground state's bands, in r²SCAN, touch or overlap only slightly, and that functional can close a real gap."]}, "run_times": {"this_property": ["The learned potential PET-OMat, first guess at the structure, which DFT may not use (10 atoms): 8 s on 4 vCPUs (Intel Xeon).", "The learned potential PET-OMat, screening and relaxations of candidate slabs, 3 runs (at most 96 atoms): from 47 s (1 face) to 5.8 min (12 faces) on 16 vCPUs (AMD EPYC), summing to 8.2 min.", "r²SCAN relaxation in a fixed cell, 5 runs (spin-polarised, cell with vacuum): from 33 s (20 atoms, 63 k-points, 6 steps) to 2.4 min (30 atoms, 42 k-points, 14 steps) on 16 vCPUs (AMD EPYC), summing to 8.2 min.", "r²SCAN single point, 6 runs (spin-polarised): from 26 s (20 atoms, 130 k-points, cell with vacuum) to 1.7 min (30 atoms, 90 k-points, cell with vacuum) on 16 vCPUs, summing to 5.4 min.", "Together these used 5.8 vCPU-hours.", "These runs were for 3 cuts of its faces together."]}}